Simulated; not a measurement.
{"formula": "K6I5Br", "space_group": "C2/m", "property": "relaxed structure and formation energy", "method": {"name": "r²SCAN+rVV10", "program": "our DFT code"}, "notes": ["A learned potential took the relaxation's first steps, and DFT finished it. No distortion of lower symmetry was looked for, except any that an order of spins or orbitals brings, so the crystal may be unstable against one.", "The values with spin–orbit coupling rest on a further run, with no atom moved. All the others leave it out. In our tests on six compounds, our DFT code and VASP differed by 0.01 eV per atom on average in the coupling's effect on the formation energy.", "The hull is built from a list of measured and predicted phases of these elements, in the same method. Most of those were relaxed by a learned potential and then loosely by DFT, which in a few left the potential's cell as it was.", "A label such as K1 counts that element's sites, in the structure's order.", "The formation energy is relative to bcc K, solid I₂ and solid Br₂.", "Our list of phases has no other structure of this formula, so none was compared.", "The gap of a halide in r²SCAN+rVV10 is typically 25 to 35% too narrow, by our tests.", "With spin–orbit coupling a gap in r²SCAN+rVV10 is usually too narrow, so it needn't be nearer the real one than the gap without."], "values": {"formation_energy_eV_per_atom": -1.737, "energy_above_hull_meV_per_atom": 4, "cohesive_energy_eV_per_atom": 2.93, "band_gap_eV": 4.55, "gap_is_direct": true, "least_direct_gap_eV": 4.55, "density_g_per_cm3": 3.16, "volume_Å3_per_atom": 41.61, "magnetic_order": "none", "formation_energy_with_spin_orbit_eV_per_atom": -1.724, "band_gap_with_spin_orbit_eV": 4.25, "least_direct_gap_with_spin_orbit_eV": 4.25, "dimensions_of_bonding": 3, "is_polar": false, "nearest_neighbours_Å": {"K–Br": 3.35, "K–I": 3.46}, "neighbours": {"K1": "1 Br at 3.36 Å and 5 I (4 at 3.48 and 1 at 3.57 Å) [KBrI₅ octahedron]", "K2": "1 Br at 3.35 Å and 5 I (2 at 3.46, 2 at 3.48 and 1 at 3.54 Å) [KBrI₅ octahedron]", "I1": "6 K (4 at 3.46 and 2 at 3.57 Å)", "I2": "6 K (2 at 3.46, 2 at 3.48 and 2 at 3.54 Å)", "I3": "6 K at 3.48 Å", "Br": "6 K (4 at 3.35 and 2 at 3.36 Å)"}, "lowest_mixture_of_other_formulas": [{"formula": "KI", "space_group": "Fm-3m", "share_of_atoms": 0.833, "formation_energy_eV_per_atom": -1.693, "structure_is_from": "the Materials Project"}, {"formula": "KBr", "space_group": "Fm-3m", "share_of_atoms": 0.167, "formation_energy_eV_per_atom": -1.979, "structure_is_from": "the Materials Project"}], "energy_above_that_mixture_meV_per_atom": 4}, "structure": {"cell": {"a": 8.491, "b": 14.701, "c": 8.487, "beta": 109.5}, "sites": [["K", "4i", 0.2604, 0, 0.7451], ["K", "8j", 0.2417, 0.3392, 0.7429], ["I", "2a", 0, 0, 0], ["I", "4g", 0, 0.3299, 0], ["I", "4h", 0, 0.1661, 0.5], ["Br", "2d", 0, 0.5, 0.5]], "relaxed_in": "r²SCAN+rVV10", "before_relaxation": {"source": "a calculated one from the Alexandria database", "space_group": "C2/m", "cell": {"a": 8.686, "b": 15.02, "c": 8.685, "beta": 109.55}, "sites": [["K", "4i", 0.259, 0, 0.7444], ["K", "8j", 0.2418, 0.3387, 0.7424], ["I", "2a", 0, 0, 0], ["I", "4g", 0, 0.3308, 0], ["I", "4h", 0, 0.1661, 0.5], ["Br", "2d", 0, 0.5, 0.5]]}}, "notes_on_the_results": {"notes": ["The relaxed crystal is itself among the listed phases, one from Alexandria.", "No moments survive from a start with parallel spins.", "The band gap is direct, at Γ."], "on_the_method": {"known_error": "On compounds with a large volume per atom in our tests, it missed measured formation enthalpies by 0.06 eV per atom and volumes by 1.7% on average. Its competing phases and elements may have used any of our builds. Put on one zero, their energies agreed within 0.13 meV per atom in nine of ten, but about one magnetic run in fifty ended in another state."}}, "run_times": {"relaxation_and_ground_state": ["The learned potential PET-MAD, first guess at the structure, which DFT may not use (12 atoms): 13 s on 4 vCPUs (AMD EPYC).", "Our DFT code, r²SCAN+rVV10 single point, 2 runs (12 atoms): 17 s (18 k-points) and 28 s (3×3×3 k-mesh, spin-polarised) on 4 vCPUs (Intel Xeon).", "Our DFT code, r²SCAN+rVV10 relaxation, 2 runs (12 atoms): 7 s (100 k-points, 2 steps) and 12 s (3×3×3 k-mesh, 5 steps) on 16 vCPUs.", "Our DFT code, r²SCAN+rVV10 single point with band energies (12 atoms, 3×3×3 k-mesh, bands at 75 k-points): 13 s on 16 vCPUs (AMD EPYC).", "Our DFT code, r²SCAN+rVV10 single point with band energies (12 atoms, 3×3×3 k-mesh, bands at 5 k-points): 21 s on 4 vCPUs (Intel Xeon).", "Our DFT code, r²SCAN+rVV10+SOC single point with band energies, 2 runs (12 atoms, 18 k-points): 9 s (with a search for the band edges over many further k-points) and 11 s (bands at 9 k-points) on 16 vCPUs (AMD EPYC).", "Together these used 19 vCPU-minutes."]}}